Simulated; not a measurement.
{"formula": "C9H20Br4ClN", "space_group": "I-4", "property": "orbital make-up of the electronic states", "method": {"name": "r²SCAN+rVV10, with Löwdin's projections of the states", "program": "our DFT code", "known_error": "In our tests on 61 crystals, our DFT code and VASP agreed within 0.05 eV on a centre and 1 point on a share nine times in ten, but another choice of orbitals often changes a share by 10 to 60% of itself, and typically moves a centre by 0.1 eV, or by 0.3 for an early metal's d and 0.7 for a metal's p."}, "notes": ["Our DFT code projects the states on free atoms' orbitals, made orthogonal by Löwdin's method, and our own script averages over energy, so counts and shares are approximate.", "A shell's centre is the mean energy of the middle 80% of its filled states, over all its element's atoms, and its marks are the means around their 10% and 90% points. Its count includes its share of the bonds, so a formally empty shell has one too.", "Energies are from the valence-band top, and states are counted down to −12 eV. A shell may have gaps between its marks, so its centre is a mean and needn't be a level. Weight in a distant band can pull a mark far out, and the centre too.", "The shares of the highest filled and the lowest empty state are means over any states that are degenerate with them. Those within 0.3 eV can differ, since a flatter band nearby can outweigh that state.", "These states are calculated without spin–orbit coupling, which would split Br 4p.", "The remaining notes are on the crystal's structure and ground state.", "In a crystal of molecules, the gap in r²SCAN+rVV10 was typically 35 to 45% narrower than by G₀W₀ in our tests."], "caution": "Some of these results are doubtful; see the notes after them.", "structure": {"cell": {"a": 7.938, "c": 12.092}, "sites": [["C", "2a", 0, 0, 0], ["C", "8g", 0.0189, 0.2258, 0.6504], ["C", "8g", 0.1111, 0.1121, 0.5703], ["H", "8g", 0.0297, 0.8008, 0.3864], ["H", "8g", 0.0575, 0.6792, 0.6088], ["H", "8g", 0.0595, 0.8436, 0.7088], ["H", "8g", 0.115, 0.2915, 0.6984], ["H", "8g", 0.183, 0.1878, 0.5122], ["N", "2b", 0, 0, 0.5], ["Br", "8g", 0.0127, 0.7991, 0.0947], ["Cl", "2c", 0, 0.5, 0.25]], "relaxed_in": "r²SCAN+rVV10", "starting_structure": "a measured one from the Crystallography Open Database"}, "values": {"filled_shells": {"C 2p": {"electrons_per_atom": 3.0, "centre_eV": -4.64, "lower_mark_eV": -7.8, "upper_mark_eV": -2.8}, "H 1s": {"electrons_per_atom": 0.7, "centre_eV": -4.96, "lower_mark_eV": -10.2, "upper_mark_eV": -2.8}, "N 2p": {"electrons_per_atom": 3.1, "centre_eV": -6.76, "lower_mark_eV": -11.2, "upper_mark_eV": -2.9}, "Br 4p": {"electrons_per_atom": 5.0, "centre_eV": -2.05, "lower_mark_eV": -5.4, "upper_mark_eV": -0.7}, "Cl 3p": {"electrons_per_atom": 5.6, "centre_eV": -0.51, "lower_mark_eV": -1.9, "upper_mark_eV": -0.1}}, "shares_within_0.3_eV_of_the_valence_band_top_percent": {"Cl 3p": 70, "Br 4p": 22, "C 2p": 5, "the rest": 3}, "shares_within_0.3_eV_of_the_conduction_band_bottom_percent": {"Br 4p": 56, "Cl 3p": 3, "C 2p": 1, "H 1s": 1, "the rest": 38}, "shares_of_the_highest_filled_state_percent": {"Cl 3p": 69, "Br 4p": 25, "C 2p": 4, "the rest": 2}, "shares_of_the_lowest_empty_state_percent": {"Br 4p": 58, "H 1s": 1, "C 2p": 1, "the rest": 40}}, "ground_state": {"method": "r²SCAN+rVV10", "program": "our DFT code", "energy_above_hull_meV_per_atom": 121, "magnetic_order": "none"}, "notes_on_the_results": {"notes": ["What a shell has below the lowest energy that is counted, as in the 2s bands of N, O and F, is left out, so its count can be short. That limit may run through a band here, so the marks and centres of H 1s and N 2p may depend on it.", "The rest of the states lies in shells that aren't named, such as most elements' outer s, or in no orbital, as between the atoms. At the lowest empty state it is so large that the named shells are a poor description."]}, "run_times": {"this_property": ["Our DFT code, r²SCAN+rVV10 single point with density of states (35 atoms, 4×4×4 k-mesh, 9×9×9 k-mesh for the density of states): 44 s on 16 vCPUs (AMD EPYC)."]}}